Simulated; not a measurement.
{"film": "amorphous In–Zn oxide (In:Zn = 2:1)", "atoms_in_a_cell": {"In": 48, "Zn": 24, "O": 96}, "method": "Plane-wave PAW calculations in our DFT code, on periodic amorphous cells of about 72 metal atoms, which a learned potential quenched and r²SCAN relaxed. The other methods are single points there, and the nuclei are at rest. DD-PBE0 has 1/ε∞ of exact exchange, and HISS is a double range-separated hybrid. DD-RSH-CAM has Thomas and Fermi's range here, counting the d shells, which isn't fitted to ε(q) as the published method's is. In the gaps that share is 0.246 and that range 1.28 Å⁻¹, while for ε∞ DD-PBE0's share is 1.11 over r²SCAN's ε∞ of the cell. The structures are from the one k-point (¼, ¼, ¼), and the levels and masses from a 2×2×2 mesh that includes Γ. Permittivities are by perturbation theory, with the field on a shifted 2×2×2 mesh. The middle of the smooth cutoff is at 540 eV, or 510 in the hybrids and 570 in TASK, and the ageing's trials were at 330.", "film's_making": "The film is modelled by 8 cubic, periodic and stoichiometric cells of 168 atoms, with no surface and no hydrogen of their own. A learned potential cooled each from a melt, at 30 K/ps from 1,900 to 700 K, at no pressure. Most compositions were cooled more slowly, but those like this one then tend to crystallise. r²SCAN relaxed the cells to zero pressure, though a cube keeps a shear stress of about 1 GPa, and aged them: it put a vacancy (neutral, and +2) or a proton at each O, or a hydride beside each metal atom, relaxed, undid that and relaxed again, and kept any form that was over 0.04 eV lower with no O–O or metal–metal bond. A wider search can still find lower ones. A sputtered or ALD film isn't made so, and its structure may differ.", "definitions": "The gap is from the highest filled level to the lowest empty one. The former is a localised tail state, so it isn't a Tauc gap. An edge's zero is the electrostatic potential within 0.5 Å of the O nuclei, less the free atom's, as a mean. It depends on the PAW datasets, so only changes between films in one method mean anything. Those aren't band offsets, since the zero moves with O's neighbours, as a core level does. The mass is the mean of three at the conduction band's minimum, with no carriers. The ions' part is harmonic and at fixed strain, and one soft mode can raise it greatly, so a film's is its cells' median. A metal atom is bonded to each O within 2.65 Å for In, 2.4 for Ga and 2.5 for Zn. The number of atoms that a state is spread over is the inverse of the sum of their shares' squares. Bragg strength is the mean of the three largest |⟨exp(ik·r)⟩|², and crystal-like atoms are counted by Steinhardt's q₆, each for the more ordered of the cations and the anions. A cell that passed 0.35 or 25% was dropped.", "known_errors": "In one cell of InGaZnO₄, Γ alone gave gaps within 0.05 eV (1.1%) of this mesh's in r²SCAN, TASK, HSE06, PBE0, DD-RSH-CAM and G₀W₀, and finer meshes raised r²SCAN's ε∞ by 0.4%. G₀W₀'s gap there, at Γ, was 21% wider from HSE06 than from r²SCAN. Before any ageing, eight cells of InGaZnO₄ that were three times as large had mean gaps at Γ 11 ± 4% narrower in r²SCAN and 7 ± 2% in HSE06 than eight of this size (with standard errors). So the gap isn't converged in size, probably since a larger cell holds a deeper tail state. In r²SCAN those cells were 1.3 ± 0.8% denser, and their mean bonds 0.1 to 0.2% longer. For ten cells drawn at random across the films, r²SCAN in VASP (at 600 eV, with its own PAW datasets) gave gaps at Γ 1.2 to 2.7% narrower than our DFT code's, and pressures of 0.8 to 1.1 GPa, which our DFT code's stiffnesses turn into 0.8 to 1.2% more volume. With harder datasets, at 750 eV and Γ alone, one of them had −0.6 GPa.", "lab_check": "Against measured films, r²SCAN's densities of InGaZnO₄, In₂O₃ and Ga₂O₃ were 2.3% off and the peaks of six bond lengths 0.9% (root mean squares), within our bars of 5 and 2%. Ten measured gaps, of eight compositions from In:Ga:Zn 1:0:1 to Ga₂O₃, were compared with the nearest of ours. On average HSE06's were 21% too narrow, which misses our bar of 15%, r²SCAN's 56%, TASK's 25% and those of G₀W₀ on r²SCAN 6%, while HISS's were 8% too wide, DD-PBE0's 9% and DD-RSH-CAM's 34%. A measured gap is an extrapolated onset, which leaves out the tail states that set these. HSE06's changes with composition were off by 18% of the measured changes (0.14 eV), within our bar of 50%. With no bar set, for InGaZnO₄ and Ga₂O₃ the root of DD-PBE0's ε∞ was 3 to 5% under the refractive index at 620 to 980 nm, and that ε∞ with the ions' part was 1 and 10% over the static permittivity. The masses and edges weren't checked.", "cell": 8, "structure_in_r²SCAN": {"cube's_side_Å": 13.0828, "positions_Å": ["In 10.415 3.657 4.938", "In 4.941 4.729 5.030", "In 10.028 8.514 10.459", "In 6.697 10.036 10.142", "In 4.091 4.966 10.287", "In 10.181 1.078 7.190", "In 2.241 5.437 7.441", "In 9.316 11.282 7.631", "In 1.038 10.751 9.841", "In 3.514 12.785 9.884", "In 8.968 11.332 12.917", "In 10.796 6.120 7.746", "In 6.995 1.187 2.079", "In 7.520 2.191 5.141", "In 5.196 2.452 7.538", "In 3.360 5.114 2.010", "In 6.074 9.977 1.167", "In 12.874 0.835 4.445", "In 9.696 9.451 2.461", "In 0.630 7.367 10.206", "In 11.050 11.616 10.368", "In 4.268 2.431 12.463", "In 3.711 8.207 9.736", "In 9.539 12.489 4.550", "In 7.353 9.704 4.780", "In 2.646 0.478 7.013", "In 7.080 4.399 2.206", "In 7.969 4.249 7.765", "In 13.034 1.097 9.741", "In 2.598 10.274 6.781", "In 10.053 6.212 2.482", "In 8.029 6.381 4.853", "In 4.516 11.434 4.360", "In 8.304 7.713 0.016", "In 1.582 4.421 12.749", "In 7.172 3.153 10.671", "In 6.353 12.530 7.106", "In 12.031 11.538 2.470", "In 12.946 6.101 5.319", "In 8.059 8.008 7.556", "In 5.869 7.158 2.378", "In 12.891 3.018 6.944", "In 12.102 9.646 12.907", "In 4.617 7.927 6.172", "In 3.507 10.199 12.313", "In 11.657 6.555 12.692", "In 12.661 4.087 2.251", "In 3.039 8.848 2.984", "Zn 4.227 12.891 1.438", "Zn 4.694 1.614 4.371", "Zn 10.501 8.840 5.291", "Zn 4.900 6.513 12.774", "Zn 10.143 1.630 2.333", "Zn 0.945 12.283 12.621", "Zn 9.173 5.457 10.375", "Zn 10.569 3.052 9.914", "Zn 6.119 13.010 12.215", "Zn 8.260 12.894 10.203", "Zn 12.923 4.566 9.963", "Zn 6.799 7.006 10.145", "Zn 8.977 1.154 12.636", "Zn 2.409 2.889 9.375", "Zn 9.693 3.720 0.171", "Zn 1.757 1.913 1.593", "Zn 12.180 1.987 12.574", "Zn 12.745 12.028 7.009", "Zn 0.222 9.968 4.486", "Zn 0.337 7.160 2.391", "Zn 2.170 3.108 4.664", "Zn 1.961 7.684 13.033", "Zn 1.809 11.766 2.299", "Zn 0.070 8.469 7.202", "O 3.042 3.247 0.875", "O 12.274 2.959 10.804", "O 5.958 1.140 5.942", "O 9.240 7.880 3.957", "O 10.913 12.214 6.297", "O 0.788 8.965 8.871", "O 9.884 12.774 11.618", "O 2.318 0.149 1.104", "O 8.124 2.976 1.194", "O 3.899 3.840 8.478", "O 9.686 6.601 11.811", "O 7.004 2.573 8.652", "O 0.075 7.862 0.587", "O 8.123 9.687 0.954", "O 11.181 3.051 3.142", "O 3.880 6.945 3.065", "O 3.657 3.889 3.708", "O 1.243 7.041 6.488", "O 0.095 0.616 11.725", "O 7.497 1.221 11.349", "O 3.645 9.364 5.034", "O 5.447 1.186 0.646", "O 8.642 10.865 3.664", "O 11.380 9.922 3.877", "O 2.378 11.651 11.334", "O 3.140 12.031 5.756", "O 2.583 6.333 9.386", "O 4.622 0.395 8.131", "O 12.463 6.163 8.988", "O 5.130 0.102 3.226", "O 11.583 4.749 6.289", "O 0.536 11.965 3.796", "O 8.016 6.319 1.659", "O 10.205 10.009 11.851", "O 8.660 6.053 6.764", "O 0.996 3.883 8.472", "O 9.880 4.459 8.777", "O 1.989 1.080 9.066", "O 7.320 11.464 8.623", "O 2.466 11.558 8.470", "O 1.139 4.304 5.774", "O 5.387 5.308 1.267", "O 2.717 3.545 11.169", "O 9.205 3.583 11.321", "O 8.622 1.145 3.628", "O 4.059 5.967 6.403", "O 9.483 7.289 8.916", "O 2.183 8.598 11.234", "O 4.565 0.759 11.234", "O 3.470 2.141 5.872", "O 5.449 3.889 11.532", "O 7.813 8.421 11.117", "O 6.700 7.905 5.767", "O 12.783 10.927 11.414", "O 9.050 2.841 6.390", "O 10.524 1.916 0.449", "O 3.235 8.896 0.816", "O 8.423 12.948 6.334", "O 4.965 6.794 10.822", "O 3.007 6.024 13.013", "O 6.059 7.971 0.403", "O 9.719 12.998 8.899", "O 3.703 8.820 7.772", "O 0.328 2.982 0.624", "O 11.515 1.964 5.656", "O 0.414 11.058 1.017", "O 6.364 5.710 3.859", "O 4.662 9.920 10.581", "O 11.627 2.037 8.421", "O 8.107 12.970 0.886", "O 9.065 4.852 3.846", "O 11.995 8.102 11.259", "O 6.051 9.192 3.110", "O 11.582 7.633 6.328", "O 6.054 11.039 5.679", "O 11.145 0.133 3.311", "O 5.000 11.426 0.244", "O 0.269 5.640 11.640", "O 7.301 11.532 11.471", "O 6.451 8.383 8.748", "O 1.203 5.381 1.917", "O 7.317 5.212 9.654", "O 10.271 10.143 9.070", "O 12.676 12.200 8.982", "O 0.962 2.238 3.394", "O 12.061 6.026 3.421", "O 10.329 7.858 1.152", "O 11.019 5.005 0.935", "O 0.629 0.747 6.442", "O 10.693 10.789 1.161", "O 8.927 9.555 6.368", "O 6.387 3.869 6.257", "O 3.466 10.909 2.681", "O 0.502 10.304 6.367", "O 1.046 8.551 3.499", "O 6.300 2.749 3.483"], "greatest_shear_stress_from_being_held_cubic_GPa": 1.1}, "network_in_r²SCAN": {"percent_of_atoms_by_their_number_of_bonds": {"In": {"4": 6, "5": 46, "6": 48}, "Zn": {"4": 79, "5": 21}, "O": {"3": 24, "4": 76}}, "bonds'_quartiles_Å": {"In–O": [2.105, 2.159, 2.219], "Zn–O": [1.949, 1.995, 2.034]}, "percent_of_linked_polyhedra_that_share": {"a corner": 73, "an edge": 26, "a face": 1}, "radius_of_a_cell's_widest_void_to_the_nuclei_Å": 2.5, "Bragg_strength": 0.34, "percent_of_crystal-like_atoms": 17, "mean_Bader_charges_e": {"In": 1.92, "Zn": 1.3, "O": -1.29}}, "edge_states_in_HSE06": {"highest_filled": {"atoms_that_it_is_spread_over": 11, "percent_on": {"In": 2, "Zn": 14, "O": 84}}, "lowest_empty": {"atoms_that_it_is_spread_over": 154, "percent_on": {"In": 37, "Zn": 12, "O": 51}}}, "warnings_on_these_values": ["permittivities: soft_polar_mode"], "values": {"gap, in eV": {"r²SCAN": 0.83, "TASK": 1.66, "HSE06": 1.89, "HISS": 2.77, "DD-PBE0": 2.54, "DD-RSH-CAM": 3.34, "G₀W₀ on r²SCAN": 2.19}, "valence edge against a reference at the O atoms, in eV": {"r²SCAN": -10.13, "TASK": -10.6, "HSE06": -10.95, "HISS": -11.97, "DD-PBE0": -11.33, "DD-RSH-CAM": -12.17}, "conduction edge against a reference at the O atoms, in eV": {"r²SCAN": -9.31, "TASK": -8.94, "HSE06": -9.06, "HISS": -9.19, "DD-PBE0": -8.79, "DD-RSH-CAM": -8.83}, "electron's effective mass, in m₀": {"r²SCAN": 0.196, "TASK": 0.253, "HSE06": 0.227}, "optical permittivity ε∞": {"r²SCAN": 4.46, "DD-PBE0": 3.99}, "ions' part of the static permittivity": {"r²SCAN": 10.2}, "density, in g/cm³": {"r²SCAN": 6.39}, "mean In–O bond, in Å": {"r²SCAN": 2.175}, "mean Zn–O bond, in Å": {"r²SCAN": 2.012}, "mean number of bonds of In": {"r²SCAN": 5.42}, "mean number of bonds of Zn": {"r²SCAN": 4.21}, "mean number of bonds of O": {"r²SCAN": 3.76}}, "ageing_in_r²SCAN": {"trials": 419, "of_which_lowered_the_cell": 1, "lower_forms_taken": 1, "each_cell's_fall_in_energy_eV": [0.22], "like_trials_afterwards_at_random_sites": 24, "falls_of_over_0.04_eV_in_those": []}, "note_on_the_runs": "A run of the ageing, or of its test, holds dozens to hundreds of relaxations, of which only the longest gives the steps and atoms below. A figure in a warning there is one run's.", "run_times": ["anneals by molecular dynamics, and relaxations with a learned potential, and not DFT, 3 runs (168 atoms): 133 to 967 s each on one shared H100.", "r²SCAN relaxation of the atoms and the volume, in our DFT code, 2 runs (168 atoms): 8 to 14 s each on one H200.", "r²SCAN relaxations that age the cell, in our DFT code, 2 runs (169 atoms): 172 to 1,211 s each on one H200.", "permittivities by perturbation theory, in r²SCAN and then DD-PBE0, in our DFT code (168 atoms): 186 s on one H200.", "single points in r²SCAN, TASK, HSE06, HISS, DD-PBE0, DD-RSH-CAM, with the search for lower states, in our DFT code (168 atoms): 199 s on one H200.", "G₀W₀ on r²SCAN, in our DFT code (168 atoms): 47 s on one H200.", "effective masses by perturbation theory, in r²SCAN, TASK and HSE06, in our DFT code (168 atoms): 26 s on one H200.", "r²SCAN relaxations that test the cell's ageing, in our DFT code (167 atoms): 90 s on one H200."]}